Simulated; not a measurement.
{"property": "hyperfine couplings of a paramagnetic defect, as ESR and ENDOR would see them", "host": "germanium", "formula": "Ge", "defect": "Al on a site of Ge next to S on a site of Ge", "symbol": "Al_Ge–S_Ge", "charge": 0, "spin_S": "1/2", "method": "Every coupling is calculated by DFT, and not measured, in the plane-wave PAW program VASP 6.6.1 (a patched build), with the tensors as in Szász, Hornos, Marsman and Gali (Phys. Rev. B 88, 075202). Each is under its method's name: the screened hybrid HSE06; DD-PBE0, an unscreened hybrid with a share of 1/ε∞ = 0.065 of exact exchange (with ε∞ from HSE06 in our DFT code); the meta-GGA r²SCAN; or the GGA PBEsol. With less exact exchange a trapped carrier tends to spread further. The cell has 216 sites, on the measured lattice (at 298 K, doi:10.1107/S0021889875010965), with one mean-value k-point, a cutoff of 280 eV and the PAW files Al_GW, Ge_GW and S_GW. The starting structure and the spin came from an earlier search over sites, shapes and spins, in r²SCAN and HSE06 in our DFT code. HSE06 relaxed it at that spin, aiming at forces under 0.05 eV/Å. Each method was then made self-consistent at that one structure and spin, from HSE06's orbitals. To show the one k-point's error, which is probably smaller in the hybrids, PBEsol was also run on a 2×2×2 Monkhorst–Pack mesh. It leaves out the frozen core's polarisation at Al, Ge and S. No quadrupole coupling is given for Ge, as the field gradient there depends too much on the PAW file or on spin–orbit coupling. The calculation is scalar-relativistic, with no spin–orbit coupling, and so has no g shift and no orbital term. It has no vibrations either. Nuclear spins, moments and abundances are from EasySpin's table, after Stone (IAEA INDC(NDS)-0658 and 0650).", "lab_check": "For nuclei other than transition-metal guests' own, the method passed its check against 73 measured couplings of 45 centres: HSE06's median error in a coupling's size was 7%, with 65 within 30%. DD-PBE0's was 7%, r²SCAN's 10% and PBEsol's 19%. HSE06's median error in 16 measured quadrupole couplings' sizes was 8%, and 58 of 71 centres had the point group of their source's model. Signs weren't checked, and many of the measured values were read from abstracts or from others' tables. Another 8 measured centres have no finished calculation.", "known_error": "In tests in HSE06 on a few centres, the largest coupling of the atom with the most spin changed by up to 7% in a cell twice as large (5 centres, in SiC, AlN, Si₃N₄ and HfO₂), by up to 3% with a higher cutoff and finer grids (9 centres), and by under 1% when relaxed further (10). In the first two of those tests, weaker couplings changed by up to 11% and 6%. All of those were at the Γ point. For five more centres in smaller cells of InGaZnO₄, In₂O₃ and ZnO, three of them at a mean-value point, the higher cutoff and finer grids changed none by over 4%. In narrower gaps the spin reaches further, and the errors are larger: for Se⁺ in Si, in PBEsol, 512 sites on a mesh changed the nearest Si's coupling by about 20%, and a weaker one by over a factor of two. Each PAW file was tested on a few small radicals or free ions, against all-electron X2C in PySCF in the same functional, with the coupling's operator by our own code. Each isotope below has VASP's error in a for the worst test with s-like spin, and for the worst with pure p or d spin, whose a comes from polarisation alone, where there was such a test. Those errors are percentages of the all-electron HSE06 value, and a positive one lies on the side away from zero. With p or d spin, much of r²SCAN's and PBEsol's difference from HSE06 in a is this error in the core's treatment, so b and the atoms' spins compare the functionals more fairly. The field gradients weren't tested in that way. Quadrupole couplings of B, Zn, Ga, Ge and In may be somewhat off. Searching 61 defects again, with three times the random moves, found a lower state at 7 of their 183 stable charges (4%).", "definitions": "Couplings are for H = S·A·I, with the state's whole spin S, and include the sign of the isotope's magnetic moment. The isotropic part a is the contact term. The axial part b is half of the dipolar principal value of largest size, so an axial tensor has a + 2b along its axis and a − b across it. At g = 2, 28.0 MHz splits a line by 1 mT. Vzz is the electric field gradient's principal value of largest size, and η is |Vxx − Vyy|/|Vzz|. In the methods other than HSE06, b and Vzz are from the principal values whose axes lie nearest to HSE06's. An atom's spin is the net spin, in electrons, of all the space that is nearer to it than to any other atom, so a vacancy's is shared among its neighbours. The parts by angular momentum are those within its PAW sphere, which misses much of a diffuse orbital and can take in some of a neighbour's. Places are in Å from the defect's middle. They and the axes are in the Cartesian frame of the primitive cell below. A small v is a vacancy.", "notes": ["In HSE06 25% of the net spin lies on the half of the cell's atoms that are furthest from the defect and from its main spins, so the cell is too small for this state, and its couplings would be quite different in a real crystal.", "In PBEsol on the mesh a level is partly filled, or a filled one lies above an empty one, so there the state isn't a gapped ground state at this spin.", "In PBEsol the largest coupling of the atom with the most spin differs between the one k-point and the mesh by 20% of the larger, so the other methods' values may be rough too.", "The quadrupole coupling of Al may be somewhat too small, through its PAW file."], "structure_in_HSE06": {"in_words": "One S lies on a 4-fold site of Ge, with 1 Al at 2.41 Å and 3 Ge at 2.51 to 2.52 Å. One Al lies on a 4-fold site of Ge, with 1 S at 2.41 Å and 3 Ge at 2.46 Å. Those two atoms are 2.41 Å apart.", "atoms_as_element_x_y_z_spin": ["S -0.70 -0.70 0.70 0.06", "Al 0.70 0.70 -0.70 0.01", "Ge 2.15 -0.67 -2.14 0.00", "Ge -0.66 2.15 -2.14 0.00", "Ge 2.15 2.14 0.67 0.00", "Ge -2.09 -2.09 -0.85 0.13", "Ge -2.09 0.86 2.09 0.13", "Ge 0.86 -2.09 2.10 0.13"]}, "spin_on_all_atoms_by_element": {"HSE06": {"Al": 0.01, "Ge": 0.93, "S": 0.06}, "DD-PBE0": {"Al": 0.01, "Ge": 0.93, "S": 0.05}, "r²SCAN": {"Al": 0.01, "Ge": 0.93, "S": 0.06}, "PBEsol": {"Al": 0.01, "Ge": 0.94, "S": 0.05}, "PBEsol on the mesh": {"Al": 0.02, "Ge": 0.94, "S": 0.04}}, "isotopes": {"³³S": {"I": "3/2", "γ/2π_MHz/T": 3.272, "Q_barn": -0.0678, "natural_abundance_percent": 0.76, "tests_on_radicals": {"with s-like spin": {"all_electron_a_in_HSE06_MHz": 230, "VASP's_error_percent": {"HSE06": 1, "r²SCAN": -3, "PBEsol": 3}}, "with pure p spin": {"all_electron_a_in_HSE06_MHz": 34.3, "VASP's_error_percent": {"HSE06": -1, "r²SCAN": -18, "PBEsol": 18}}, "VASP's_error_in_b_in_HSE06_percent": 0}}, "²⁷Al": {"I": "5/2", "γ/2π_MHz/T": 11.103, "Q_barn": 0.1466, "natural_abundance_percent": 100.0, "tests_on_radicals": {"with s-like spin": {"all_electron_a_in_HSE06_MHz": 640, "VASP's_error_percent": {"HSE06": -1, "r²SCAN": -5, "PBEsol": 0}}, "with pure p spin": {"all_electron_a_in_HSE06_MHz": -118, "VASP's_error_percent": {"HSE06": 4, "r²SCAN": 11, "PBEsol": -4}}, "VASP's_error_in_b_in_HSE06_percent": 0}}, "⁷³Ge": {"I": "9/2", "γ/2π_MHz/T": -1.49, "Q_barn": -0.19, "natural_abundance_percent": 7.73, "tests_on_radicals": {"with s-like spin": {"all_electron_a_in_HSE06_MHz": -209, "VASP's_error_percent": {"HSE06": 1, "r²SCAN": -2, "PBEsol": 1}}, "with pure p spin": {"all_electron_a_in_HSE06_MHz": -60.2, "VASP's_error_percent": {"HSE06": -3, "r²SCAN": -14, "PBEsol": 0}}, "VASP's_error_in_b_in_HSE06_percent": 1}}}, "about_the_shells": "No symmetry was imposed on the runs. The approximate point group has those of the crystal's operations that keep the nearby atoms within 0.07 Å (0.2 Å in a flexible network, if its bonds match), and the main spins and their couplings within 15%, in HSE06 or on a mesh if one was run. Spins and tensors are averaged over it, since the supercell and its k-point often have less symmetry than the defect. Where they split like nuclei by more than that, the group found is too low. A shell is the nuclei of one element that lie about as far from the defect's middle and whose principal values match within about 5% of the largest, by symmetry or by chance. Its values are their mean, and its place, neighbours and axis are those of one of them. Only the defect's own atoms, those with the most spin and the most strongly coupled are given, and none that lies nearly as close to the defect's image in the next cell. The values are for one frozen structure, whose spin can be gathered on fewer atoms than ESR finds. A real centre that hops or tunnels between like distortions shows their average, and one on another of the host's sites may differ.", "approximate_point_group": "C3v", "shells": [{"nucleus": "³³S", "count": 1, "role": "the defect's own", "place_Å": "-0.70 -0.70 0.70", "from_the_nearest_atom_with_the_most_spin_Å": 2.51, "neighbours": "1 Al at 2.41 Å and 3 Ge at 2.51 to 2.52 Å", "spin_on_each_atom": {"HSE06": 0.057, "DD-PBE0": 0.054, "r²SCAN": 0.056, "PBEsol": 0.051, "PBEsol on the mesh": 0.044}, "spin_in_its_sphere_in_HSE06": {"s": 0.049, "p": -0.009, "d": 0.003}, "isotropic_a_MHz": {"HSE06": 273, "DD-PBE0": 204, "r²SCAN": 248, "PBEsol": 168, "PBEsol on the mesh": 147}, "axial_b_MHz": {"HSE06": 4.89, "DD-PBE0": 3.15, "r²SCAN": 4.67, "PBEsol": 2.26, "PBEsol on the mesh": 1.16}, "principal_values_in_HSE06_MHz": [283, 268, 268], "axis_of_b_in_HSE06": "0.58 0.58 -0.58", "quadrupole_coupling_eQVzz/h_MHz": {"HSE06": 9.3, "DD-PBE0": 7.98, "r²SCAN": 8.76, "PBEsol": 7.41, "PBEsol on the mesh": 8.55}, "η_in_HSE06": 0.0}, {"nucleus": "²⁷Al", "count": 1, "role": "the defect's own", "place_Å": "0.70 0.70 -0.70", "from_the_nearest_atom_with_the_most_spin_Å": 3.95, "neighbours": "1 S at 2.41 Å and 3 Ge at 2.46 Å", "spin_on_each_atom": {"HSE06": 0.015, "DD-PBE0": 0.013, "r²SCAN": 0.013, "PBEsol": 0.013, "PBEsol on the mesh": 0.016}, "spin_in_its_sphere_in_HSE06": {"p": 0.003}, "isotropic_a_MHz": {"HSE06": 0.68, "DD-PBE0": 4.6, "r²SCAN": 4.49, "PBEsol": 7.87, "PBEsol on the mesh": 7.72}, "axial_b_MHz": {"HSE06": 1.08, "DD-PBE0": 1.02, "r²SCAN": 0.96, "PBEsol": 0.96, "PBEsol on the mesh": 0.91}, "principal_values_in_HSE06_MHz": [2.84, -0.41, -0.41], "axis_of_b_in_HSE06": "0.58 0.58 -0.58", "quadrupole_coupling_eQVzz/h_MHz": {"HSE06": 12.5, "DD-PBE0": 12.3, "r²SCAN": 12.2, "PBEsol": 11.9, "PBEsol on the mesh": 11.5}, "η_in_HSE06": 0.0}, {"nucleus": "⁷³Ge", "count": 3, "role": "the one with the most spin in HSE06", "place_Å": "-2.09 -2.09 -0.85", "neighbours": "3 Ge at 2.45 to 2.46 Å and 1 S at 2.51 Å", "spin_on_each_atom": {"HSE06": 0.13, "DD-PBE0": 0.1, "r²SCAN": 0.124, "PBEsol": 0.083, "PBEsol on the mesh": 0.068}, "spin_in_its_sphere_in_HSE06": {"s": 0.015, "p": 0.059}, "isotropic_a_MHz": {"HSE06": -50.6, "DD-PBE0": -41.4, "r²SCAN": -50.0, "PBEsol": -35.3, "PBEsol on the mesh": -28.2}, "axial_b_MHz": {"HSE06": -6.01, "DD-PBE0": -4.68, "r²SCAN": -5.79, "PBEsol": -3.84, "PBEsol on the mesh": -3.06}, "principal_values_in_HSE06_MHz": [-62.6, -44.7, -44.4], "axis_of_b_in_HSE06": "0.61 0.61 0.51"}, {"nucleus": "⁷³Ge", "count": 6, "caution": "Some of these results are doubtful; see the notes after them.", "place_Å": "-2.06 -4.88 -3.60", "from_the_nearest_atom_with_the_most_spin_Å": 3.92, "neighbours": "4 Ge at 2.45 Å", "spin_on_each_atom": {"HSE06": 0.016, "DD-PBE0": 0.015, "r²SCAN": 0.016, "PBEsol": 0.014, "PBEsol on the mesh": 0.01}, "spin_in_its_sphere_in_HSE06": {"s": 0.005, "p": 0.003, "d": 0.001}, "isotropic_a_MHz": {"HSE06": -19.1, "DD-PBE0": -18.4, "r²SCAN": -19.1, "PBEsol": -17.3, "PBEsol on the mesh": -10.7}, "axial_b_MHz": {"HSE06": -0.53, "DD-PBE0": -0.45, "r²SCAN": -0.56, "PBEsol": -0.38, "PBEsol on the mesh": -0.24}, "principal_values_in_HSE06_MHz": [-20.1, -18.8, -18.3], "axis_of_b_in_HSE06": "0.84 0.50 0.21", "notes_on_the_results": {"caution": ["Between the one k-point and the mesh, PBEsol differs by over a third in this shell's largest hyperfine coupling, so every method is rough there."]}}, {"nucleus": "⁷³Ge", "count": 6, "place_Å": "-0.64 5.02 6.31", "from_the_nearest_atom_with_the_most_spin_Å": 6.1, "neighbours": "4 Ge at 2.45 Å", "spin_on_each_atom": {"HSE06": 0.013, "DD-PBE0": 0.012, "r²SCAN": 0.013, "PBEsol": 0.012, "PBEsol on the mesh": 0.009}, "spin_in_its_sphere_in_HSE06": {"s": 0.004, "p": 0.003}, "isotropic_a_MHz": {"HSE06": -16.7, "DD-PBE0": -16.9, "r²SCAN": -17.0, "PBEsol": -16.3, "PBEsol on the mesh": -12.3}, "axial_b_MHz": {"HSE06": -0.43, "DD-PBE0": -0.38, "r²SCAN": -0.46, "PBEsol": -0.34, "PBEsol on the mesh": -0.16}, "principal_values_in_HSE06_MHz": [-17.5, -16.4, -16.1], "axis_of_b_in_HSE06": "0.83 0.55 0.10"}, {"nucleus": "⁷³Ge", "count": 6, "place_Å": "-2.05 -7.71 -6.43", "from_the_nearest_atom_with_the_most_spin_Å": 7.92, "neighbours": "4 Ge at 2.45 Å", "spin_on_each_atom": {"HSE06": 0.008, "DD-PBE0": 0.009, "r²SCAN": 0.009, "PBEsol": 0.009, "PBEsol on the mesh": 0.007}, "spin_in_its_sphere_in_HSE06": {"s": 0.003, "p": 0.001}, "isotropic_a_MHz": {"HSE06": -11.2, "DD-PBE0": -12.4, "r²SCAN": -12.0, "PBEsol": -12.4, "PBEsol on the mesh": -8.9}, "axial_b_MHz": {"HSE06": -0.23, "DD-PBE0": -0.23, "r²SCAN": -0.27, "PBEsol": -0.21, "PBEsol on the mesh": -0.07}, "principal_values_in_HSE06_MHz": [-11.7, -11.1, -10.9], "axis_of_b_in_HSE06": "0.88 0.46 -0.13"}, {"nucleus": "⁷³Ge", "count": 6, "place_Å": "-0.60 2.22 3.48", "from_the_nearest_atom_with_the_most_spin_Å": 2.45, "neighbours": "4 Ge at 2.45 to 2.46 Å", "spin_on_each_atom": {"HSE06": 0.015, "DD-PBE0": 0.014, "r²SCAN": 0.013, "PBEsol": 0.013, "PBEsol on the mesh": 0.011}, "spin_in_its_sphere_in_HSE06": {"s": 0.001, "p": 0.001, "d": 0.002}, "isotropic_a_MHz": {"HSE06": -5.5, "DD-PBE0": -6.72, "r²SCAN": -6.36, "PBEsol": -6.74, "PBEsol on the mesh": -5.42}, "axial_b_MHz": {"HSE06": -0.43, "DD-PBE0": -0.36, "r²SCAN": -0.43, "PBEsol": -0.3, "PBEsol on the mesh": -0.23}, "principal_values_in_HSE06_MHz": [-6.35, -5.32, -4.83], "axis_of_b_in_HSE06": "0.86 0.40 0.32"}, {"nucleus": "⁷³Ge", "count": 3, "caution": "Some of these results are doubtful; see the notes after them.", "place_Å": "6.42 3.59 -3.59", "from_the_nearest_atom_with_the_most_spin_Å": 9.78, "neighbours": "4 Ge at 2.45 to 2.46 Å", "spin_on_each_atom": {"HSE06": 0.003, "DD-PBE0": 0.004, "r²SCAN": 0.004, "PBEsol": 0.005, "PBEsol on the mesh": 0.003}, "spin_in_its_sphere_in_HSE06": {"s": 0.001}, "isotropic_a_MHz": {"HSE06": -5.72, "DD-PBE0": -7.44, "r²SCAN": -6.47, "PBEsol": -8.15, "PBEsol on the mesh": -5.05}, "axial_b_MHz": {"HSE06": -0.09, "DD-PBE0": -0.11, "r²SCAN": -0.11, "PBEsol": -0.11, "PBEsol on the mesh": -0.01}, "principal_values_in_HSE06_MHz": [-5.9, -5.63, -5.62], "axis_of_b_in_HSE06": "0.67 0.52 -0.52", "notes_on_the_results": {"caution": ["Between the one k-point and the mesh, PBEsol differs by over a third in this shell's largest hyperfine coupling, so every method is rough there."]}}], "agreement_between_methods": {"about": "Each is against HSE06. The overlap is 1 − Σ|s − s′|/Σ(|s| + |s′|) over all atoms, and is 1 where their spins are the same. The counts and the mean are over the shells above that have a principal value of 5 MHz or more in HSE06, and the mean is of the changes' sizes, in the principal value whose axis lies nearest to that of HSE06's largest.", "DD-PBE0": {"overlap_of_the_atoms'_spins": 0.89, "shells_with_the_same_sign_of_a": "7 of 7", "same_strongest_shell": true, "mean_change_in_the_largest_principal_value_percent": 15}, "r²SCAN": {"overlap_of_the_atoms'_spins": 0.96, "shells_with_the_same_sign_of_a": "7 of 7", "same_strongest_shell": true, "mean_change_in_the_largest_principal_value_percent": 7}, "PBEsol": {"overlap_of_the_atoms'_spins": 0.81, "shells_with_the_same_sign_of_a": "7 of 7", "same_strongest_shell": true, "mean_change_in_the_largest_principal_value_percent": 22}}, "host_crystal": {"space_group": "Fd-3m", "primitive_cell_Å": ["0.0000 2.8289 -2.8289", "-2.8285 -2.8288 0.0000", "0.0000 2.8289 2.8289"], "supercell_matrix": [[3, 6, 3], [3, 0, 3], [3, 0, -3]], "nearest_image_Å": 17}, "run_times": ["a rough start in PBEsol or PBEsol+U, an HSE06 relaxation, and the couplings in HSE06 and then in the three other methods, and in PBEsol on a mesh, in VASP (216 atoms): 7,040 s on 32 vCPUs (AMD EPYC)."]}